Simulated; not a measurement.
{"formula": "Rb2CuMnS4", "space_group": "Fddd", "property": "relaxed structure and formation energy", "method": {"name": "r²SCAN+rVV10", "program": "dft"}, "notes": ["A learned potential took the relaxation's first steps, and DFT finished it. No distortion of lower symmetry was looked for, except any that an order of spins or orbitals brings, so the crystal may be unstable against one.", "The hull is built from a list of measured and predicted phases of these elements, in the same method. Most of those were relaxed by a learned potential and then loosely by DFT, which in a few left the potential's cell as it was.", "In our tests the cohesive energies of 22 transition metals missed by 0.4 eV per atom on average, and a compound carries its elements' errors in proportion.", "Our list of phases has no other structure of this formula, so none was compared.", "r²SCAN+rVV10 can choose the wrong magnetic order, or give one to a crystal that really has none."], "caution": "Some of these results are doubtful; see the notes after them.", "values": {"formation_energy_eV_per_atom": -0.94, "energy_above_hull_meV_per_atom": 37, "cohesive_energy_eV_per_atom": 3.64, "band_gap_eV": 0.24, "gap_is_direct": false, "least_direct_gap_eV": 0.49, "density_g_per_cm3": 3.41, "volume_Å3_per_atom": 25.43, "magnetic_order": "ferromagnetic", "kind_of_order_is_decided_in_this_method": true, "net_moment_μB_per_formula_unit": 2.0, "dimensions_of_bonding": 3, "is_polar": false, "nearest_neighbours_Å": {"Mn–S": 2.14, "Cu–S": 2.27, "Rb–S": 3.35}, "neighbours": {"Rb": "8 S (2 at 3.35, 2 at 3.45 and 4 at 3.51 Å)", "Cu": "4 S at 2.27 Å and 2 Mn at 2.74 Å [CuS₄ tetrahedron, angles 99 to 115°]", "Mn": "4 S at 2.14 Å and 2 Cu at 2.74 Å [MnS₄ tetrahedron]", "S": "1 Mn at 2.14 Å, 1 Cu at 2.27 Å (Mn–S–Cu 77°) and 4 Rb (1 at 3.35, 1 at 3.45 and 2 at 3.51 Å)"}, "shortest_distances_of_other_pairs_Å": {"Rb–Cu": 3.88, "Rb–Mn": 3.88}, "lowest_mixture_of_other_formulas": [{"formula": "Rb2Mn3S4", "space_group": "Ibam", "share_of_atoms": 0.375, "formation_energy_eV_per_atom": -1.315, "structure_is_from": "the Materials Project"}, {"formula": "RbCu2S2", "space_group": "I4/mmm", "share_of_atoms": 0.312, "formation_energy_eV_per_atom": -0.711, "structure_is_by_analogy": true}, {"formula": "Rb2S5", "space_group": "P2_12_12_1", "share_of_atoms": 0.182, "formation_energy_eV_per_atom": -0.74, "structure_is_from": "the Materials Project"}, {"formula": "Rb2S3", "space_group": "Cmc2_1", "share_of_atoms": 0.13, "formation_energy_eV_per_atom": -0.976, "structure_is_from": "the Materials Project"}], "energy_above_that_mixture_meV_per_atom": 37}, "structure": {"origin_choice": 2, "cell": {"a": 5.483, "b": 12.918, "c": 22.981}, "sites": [["Rb", "16g", 0.125, 0.125, 0.3027], ["Cu", "8a", 0.125, 0.125, 0.125], ["Mn", "8b", 0.125, 0.125, 0.625], ["S", "32h", 0.106, 0.2808, 0.8221]], "relaxed_in": "r²SCAN+rVV10", "before_relaxation": {"source": "a calculated one from the Alexandria database", "space_group": "Fddd", "origin_choice": 2, "cell": {"a": 5.511, "b": 13.413, "c": 23.594}, "sites": [["Rb", "16g", 0.125, 0.125, 0.303], ["Cu", "8a", 0.125, 0.125, 0.125], ["Mn", "8b", 0.125, 0.125, 0.625], ["S", "32h", 0.1034, 0.2831, 0.8232]]}}, "notes_on_the_results": {"notes": ["Through its 4 S, Cu shares edges with 2 Mn. Through its 4 S, Mn shares edges with 2 Cu. That count leaves out Rb.", "The formation energy is relative to bcc Rb, fcc Cu, antiferromagnetic δ-Mn (lower in r²SCAN+rVV10 than its usual form) and orthorhombic S₈.", "The relaxed crystal is itself among the listed phases, one from Alexandria.", "The band gap is indirect, from a point near k = (0.5, 0.04, 0.42) to a point near k = (0.05, 1, 1). Both edges of the gap belong to the majority spin. The least direct gap within one spin lies at a point near k = (0.5, 0, 0.22). Here k is in the reciprocal axes of the conventional cell.", "Calculated moments can open a gap as narrow as this crystal's in one that is really a metal, as r²SCAN's do in TaSe₂, though a real gap may also be wider."], "on_the_method": {"known_error": "On compounds with a large volume per atom in our tests, it missed measured formation enthalpies by 0.06 eV per atom and volumes by 1.7% on average. Its competing phases and elements may have used any of our builds. Put on one zero, their energies agreed within 0.13 meV per atom in nine of ten, but about one magnetic run in fifty ended in another state."}}, "run_times": {"relaxation_and_ground_state": ["The learned potential PET-OMat, first guess at the structure, which DFT may not use (16 atoms): 9 s on 4 vCPUs (AMD EPYC).", "r²SCAN+rVV10 single point, 4 runs (16 atoms): from 23 s (20 k-points, spin-polarised) to 79 s (40 k-points, spin-polarised, light settings) on 4 vCPUs, summing to 3.4 min.", "r²SCAN+rVV10 single point, 14 runs (spin-polarised): from 11 s (16 atoms, 48 k-points, light settings) to 79 s (32 atoms, 80 k-points) on 16 vCPUs (Intel Xeon), summing to 7.6 min.", "r²SCAN+rVV10 relaxation (16 atoms, 48 k-points, spin-polarised, 6 steps): 23 s on 16 vCPUs (Intel Xeon).", "r²SCAN+rVV10 single point with band energies, 3 runs (16 atoms, 160 k-points, spin-polarised): from 33 s (bands at 51 k-points) to 48 s (bands at 38 k-points) on 16 vCPUs (Intel Xeon), summing to 2.0 min.", "Together these used 2.9 vCPU-hours."]}}